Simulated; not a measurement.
{"formula": "Lu6IrBr10", "space_group": "P-1", "property": "relaxed structure and formation energy", "method": {"name": "r²SCAN+rVV10", "program": "dft", "known_error": "On compounds with a large volume per atom in our tests, it missed measured formation enthalpies by 0.06 eV per atom and volumes by 1.7% on average. Its competing phases and elements may have used any of our builds. Put on one zero, their energies agreed within 0.13 meV per atom in nine of ten, but about one magnetic run in fifty ended in another state."}, "notes": ["A learned potential took the relaxation's first steps, and DFT finished it. No distortion of lower symmetry was looked for, except any that an order of spins or orbitals brings, so the crystal may be unstable against one.", "The values with spin–orbit coupling rest on a further run, with no atom moved and the spins started along c. All the others leave it out.", "The hull is built from a list of measured and predicted phases of these elements, in the same method. Most of those were relaxed by a learned potential and then loosely by DFT, which in a few left the potential's cell as it was.", "In our tests the cohesive energies of 22 transition metals missed by 0.4 eV per atom on average, and a compound carries its elements' errors in proportion.", "A label such as Lu1 counts that element's sites, in the structure's order.", "The formation energy is relative to hcp Lu (ferromagnetic in r²SCAN+rVV10, unlike the real metal; the moments lower that metal by about 25 meV per Lu atom), fcc Ir and solid Br₂.", "Our list of phases has no other structure of this formula, so none was compared.", "r²SCAN+rVV10 can choose the wrong magnetic order, or give one to a crystal that really has none."], "caution": "Some of these results are doubtful; see the notes after them.", "values": {"formation_energy_eV_per_atom": -1.743, "energy_above_hull_meV_per_atom": 25, "cohesive_energy_eV_per_atom": 4.68, "band_gap_eV": 0.14, "gap_is_direct": false, "least_direct_gap_eV": 0.17, "density_g_per_cm3": 6.79, "volume_Å3_per_atom": 29.36, "magnetic_order": "ferromagnetic", "kind_of_order_is_decided_in_this_method": false, "net_moment_μB_per_formula_unit": 1.0, "formation_energy_with_spin_orbit_eV_per_atom": -1.738, "band_gap_with_spin_orbit_eV": 0.1, "dimensions_of_bonding": 3, "is_polar": false, "nearest_neighbours_Å": {"Lu–Ir": 2.58, "Lu–Br": 2.74}, "neighbours": {"Lu1 and Lu3": "1 Ir at 2.58 to 2.63 Å, 5 Br at 2.74 to 2.99 Å and 1 Lu at 3.49 Å", "Lu2": "1 Ir at 2.62 Å and 5 Br at 2.85 to 2.97 Å", "Ir": "6 Lu (2 at 2.58, 2 at 2.62 and 2 at 2.63 Å) [octahedron, angles 84 to 96°]", "Br1, Br2 and Br3": "3 Lu at 2.85 to 2.95 Å", "Br4": "2 Lu at 2.74 and 2.76 Å (79° apart)", "Br5": "4 Lu (2 at 2.95, 1 at 2.97 and 1 at 2.99 Å)"}, "lowest_mixture_of_other_formulas": [{"formula": "LuBr3", "space_group": "C2/m", "share_of_atoms": 0.784, "formation_energy_eV_per_atom": -2.062, "structure_is_by_analogy": true}, {"formula": "Lu5Ir2", "space_group": "C2/c", "share_of_atoms": 0.137, "formation_energy_eV_per_atom": -0.729, "structure_is_from": "the Materials Project"}, {"formula": "Lu3Ir", "space_group": "Pnma", "share_of_atoms": 0.078, "formation_energy_eV_per_atom": -0.645, "structure_is_from": "the Materials Project"}], "energy_above_that_mixture_meV_per_atom": 25}, "structure": {"cell": {"a": 7.078, "b": 8.845, "c": 8.935, "alpha": 108.16, "beta": 97.14, "gamma": 105.39}, "sites": [["Lu", "2i", 0.0188, 0.6981, 0.9038], ["Lu", "2i", 0.1217, 0.0423, 0.7467], ["Lu", "2i", 0.3679, 0.1441, 0.1808], ["Ir", "1a", 0, 0, 0], ["Br", "2i", 0.0888, 0.3741, 0.8214], ["Br", "2i", 0.2082, 0.732, 0.6431], ["Br", "2i", 0.2652, 0.0847, 0.4658], ["Br", "2i", 0.3692, 0.4705, 0.2796], ["Br", "2i", 0.4457, 0.8196, 0.0893]], "relaxed_in": "r²SCAN+rVV10", "before_relaxation": {"source": "a guess, made by putting other elements into another crystal's structure, and relaxing or resizing it with learned potentials", "space_group": "P-1", "cell": {"a": 7.199, "b": 8.986, "c": 9.068, "alpha": 107.78, "beta": 96.69, "gamma": 104.86}, "sites": [["Lu", "2i", 0.0332, 0.7029, 0.9066], ["Lu", "2i", 0.1277, 0.0489, 0.7539], ["Lu", "2i", 0.3552, 0.1383, 0.1811], ["Ir", "1a", 0, 0, 0], ["Br", "2i", 0.092, 0.3749, 0.8312], ["Br", "2i", 0.2254, 0.7469, 0.6556], ["Br", "2i", 0.2466, 0.0849, 0.4585], ["Br", "2i", 0.342, 0.4554, 0.2816], ["Br", "2i", 0.4551, 0.8229, 0.0846]]}}, "notes_on_the_results": {"notes": ["No state with opposed spins was obtained to compare with parallel ones, so the kind of order isn't decided.", "A rougher run with slight opposed spins ended close enough in energy to parallel spins that those may not be the lowest, so the kind of order isn't decided.", "Through its 5 Br, Lu1 shares edges with 2 Lu, and corners with 6 Lu (Lu–Br–Lu 79 to 175°). Through its 5 Br, Lu2 shares edges with 2 Lu, and corners with 7 Lu (Lu–Br–Lu 79 to 175°). Through its 5 Br, Lu3 shares edges with 3 Lu, and corners with 5 Lu (Lu–Br–Lu 79 to 173°). That count leaves out Ir.", "The band gap runs from the top of the valence bands at the zone-boundary point k = (0.5, 0, −0.5) in the majority spin to the bottom of the conduction bands at a point near k = (0.25, −0.35, 0.17) in the other. The least direct gap within one spin lies at a point near k = (0.25, −0.39, 0.07). Here k is in the reciprocal axes of the conventional cell.", "Spin–orbit coupling changes the gap by at most a third, and on average narrows the direct gaps by under a third of the least one, so the bands are taken not to be inverted by it.", "In r²SCAN+rVV10, a gap as narrow as this crystal's is often half the real one, or less."]}, "run_times": {"relaxation_and_ground_state": ["The learned potential PET-MAD, first guess at the structure, which DFT may not use (17 atoms): 12 s on 4 vCPUs (Intel Xeon).", "r²SCAN+rVV10 single point, 16 runs: from 7 s (17 atoms, 36 k-points, light settings) to 70 s (17 atoms, 96 k-points, spin-polarised) on 16 vCPUs, summing to 8.3 min.", "r²SCAN+rVV10 relaxation, 3 runs (17 atoms): from 12 s (36 k-points, 6 steps) to 91 s (80 k-points, spin-polarised, 7 steps) on 16 vCPUs, summing to 2.8 min.", "r²SCAN+rVV10 single point with band energies, 4 runs (17 atoms, spin-polarised): from 27 s (96 k-points, bands at 30 k-points) to 1.7 min (96 k-points, bands at 158 k-points) on 16 vCPUs, summing to 4.2 min.", "r²SCAN+rVV10+SOC single point with band energies, 2 runs (17 atoms, 36 k-points): 2.0 min (bands at 24 k-points) and 2.7 min (with a search for the band edges over many further k-points) on 16 vCPUs (Intel Xeon).", "Together these used 5.3 vCPU-hours."]}}